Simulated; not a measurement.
{"formula": "Na2CdGe2Se6", "space_group": "Cc", "property": "relaxed structure and ground state", "method": {"name": "r²SCAN0", "program": "dft", "in_general": "The crystal is relaxed with density functional theory in a plane-wave PAW code, using r²SCAN0, a hybrid of r²SCAN with a quarter of exact exchange, with spin. DFT starts from a learned potential's guess (PET-MAD or PET-OMat) where that lies near the starting structure, and from the starting structure too where the guess goes far. A few collinear magnetic orders are tried wherever a moment survives, and the relaxation keeps the starting symmetry unless such an order lowers it. All this is at 0 K, for perfectly ordered crystals, without zero-point energy, spin–orbit coupling, a Hubbard U or long-range dispersion forces. Here r²SCAN relaxes each crystal first and searches its magnetic orders. r²SCAN0 then relaxes it again on a coarser k-mesh, and its energy is corrected to the usual mesh by the change that r²SCAN shows between the two. In HSE06, where we tested it, that leaves an error of about 2 meV per atom in an insulator, and up to 20 in a metal. Where both functionals give a crystal no moments and a gap of over 0.15 eV, and r²SCAN shows that the coarser mesh displaces its structure, that is corrected in the same way.", "caveats": ["r²SCAN0 is meant for wide gaps. In our tests, those that it put under 5 eV were 0.8 eV too wide on average."]}, "structure": {"cell": {"a": 7.659, "b": 13.237, "c": 12.169, "beta": 98.59}, "sites": [["Na", "4a", 0, 0.0083, 0], ["Na", "4a", 0.1056, 0.2976, 0.6331], ["Cd", "4a", 0.1653, 0.2502, 0.2882], ["Ge", "4a", 0.0395, 0.3613, 0.0098], ["Ge", "4a", 0.3575, 0.0223, 0.761], ["Se", "4a", 0.092, 0.0562, 0.2729], ["Se", "4a", 0.117, 0.4322, 0.844], ["Se", "4a", 0.3029, 0.3438, 0.1285], ["Se", "4a", 0.3462, 0.1875, 0.8147], ["Se", "4a", 0.3669, 0.2828, 0.4819], ["Se", "4a", 0.3877, 0.0039, 0.0705]], "relaxed_in": "r²SCAN0", "starting_structure": "a measured one from the Crystallography Open Database", "before_relaxation": {"space_group": "Cc", "cell": {"a": 7.589, "b": 13.182, "c": 12.069, "beta": 98.83}, "sites": [["Na", "4a", 0, 0.0066, 0], ["Na", "4a", 0.1046, 0.2986, 0.6273], ["Cd", "4a", 0.1699, 0.2499, 0.2908], ["Ge", "4a", 0.0473, 0.3611, 0.0121], ["Ge", "4a", 0.3636, 0.0231, 0.764], ["Se", "4a", 0.0953, 0.0565, 0.2735], ["Se", "4a", 0.1267, 0.4323, 0.845], ["Se", "4a", 0.3107, 0.345, 0.1345], ["Se", "4a", 0.35, 0.1882, 0.82], ["Se", "4a", 0.3757, 0.2842, 0.4832], ["Se", "4a", 0.3901, 0.0022, 0.0713]]}}, "values": {"volume_Å3_per_atom": 27.72, "density_g_per_cm3": 4.23, "formation_energy_eV_per_atom": -0.784, "band_gap_eV": 3.46, "least_direct_gap_eV": 3.46, "magnetic_order": "none"}, "measured": ["Measured at an unlisted temperature: a = 7.589 Å, b = 13.182 Å, c = 12.069 Å and β = 98.83° (Li et al., Dalton Transactions, 2017; COD 7041836). The relaxed volume is 2.2% larger. In the measured cell, the relaxed fractional coordinates put every atom within 0.10 Å of its measured place."], "notes_on_the_results": {"notes": ["Relaxed Na₂CdGe₂Se₆: space group Cc, 22 atoms in the primitive cell, 27.72 Å³ per atom, 4.23 g/cm³", "Neighbours: Na1 has 6 Se at 2.94 to 3.40 Å. Na2 has 5 Se at 2.92 to 3.15 Å. Cd has 4 Se (1 at 2.63, 1 at 2.64 and 2 at 2.65 Å) [CdSe₄ tetrahedron, angles 97 to 121°]. Ge1 and Ge2 have 4 Se at 2.29 to 2.41 Å [GeSe₄ tetrahedron, angles 98 to 116°]. Se1 and Se3 have 1 Ge at 2.31 Å, 1 Cd at 2.63 to 2.65 Å (Ge–Se–Cd 96 to 105°) and 2 Na at 2.97 to 3.35 Å. Se2 and Se6 have 2 Ge at 2.38 to 2.41 Å (105 to 108° apart) and 2 Na at 2.97 to 3.40 Å. Se4 has 1 Ge at 2.29 Å, 1 Cd at 2.64 Å (Ge–Se–Cd 101°) and 1 Na at 3.03 Å. Se5 has 1 Ge at 2.32 Å, 1 Cd at 2.65 Å and 2 Na at 2.92 and 2.94 Å. The shortest Cd–Ge distance is 3.69 Å, Ge–Ge 3.79 Å and Na–Ge 3.89 Å.", "Formation energy: −0.784 eV per atom, from bcc Na (space group Im-3m), hcp Cd (space group P6_3/mmc), Ge (space group Fd-3m) and trigonal Se (space group P3_121).", "Magnetism: no moments.", "r²SCAN had relaxed the crystal to 27.97 Å³ per atom.", "Band gap (r²SCAN0): 3.46 eV, direct, at Γ. On this structure r²SCAN's gap is 2.04 eV, and direct. r²SCAN0 is meant for wide gaps. In our tests, those that it put under 5 eV were 0.8 eV too wide on average."]}, "run_times": {"this_calculation": ["The learned potential PET-MAD, first guess at the structure, which DFT may not use (22 atoms): 14 s on 4 vCPUs (AMD EPYC).", "r²SCAN single point, 3 runs (22 atoms): from 16 s (63 k-points) to 51 s (18 k-points, spin-polarised) on 16 vCPUs, summing to 99 s.", "r²SCAN single point (22 atoms, 12 k-points): 18 s on 4 vCPUs (AMD EPYC).", "r²SCAN relaxation (22 atoms, 18 k-points, 6 steps): 18 s on 16 vCPUs (AMD EPYC).", "r²SCAN0 relaxation (22 atoms, 12 k-points, 8 steps): 2.5 min on 16 vCPUs (AMD EPYC).", "r²SCAN single point with band energies (22 atoms, 18 k-points, bands at 51 k-points): 51 s on 16 vCPUs (AMD EPYC).", "r²SCAN single point with band energies (22 atoms, 18 k-points, bands at 5 k-points): 30 s on 4 vCPUs (AMD EPYC).", "r²SCAN0 single point (22 atoms, 18 k-points): 35 s on 32 vCPUs (AMD EPYC).", "Together these used 1.8 vCPU-hours."]}}